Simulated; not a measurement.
{"formula": "NaSr3MoO6", "space_group": "C2/c", "property": "relaxed structure and formation energy", "method": {"name": "r²SCAN+U (U = 2.7 eV on Mo)", "program": "dft", "known_error": "On oxides and halides with a U in our tests, it missed measured formation enthalpies by 0.03 eV per atom and volumes by 1% on average. Its competing phases and elements may have used any of our builds. Put on one zero, their energies agreed within 0.13 meV per atom in nine of ten, but about one magnetic run in fifty ended in another state."}, "notes": ["A learned potential took the relaxation's first steps, and DFT finished it. No distortion of lower symmetry was looked for, except any that an order of spins or orbitals brings, so the crystal may be unstable against one.", "The hull is built from a list of measured and predicted phases of these elements, in the same method. Most of those were relaxed by a learned potential and then loosely by DFT, which in a few left the potential's cell as it was.", "The energies of the metals with a U, and of O₂, F₂ and Cl₂, each have a shift that is fitted to measured formation enthalpies.", "A label such as Sr1 counts that element's sites, in the structure's order.", "The formation energy is relative to bcc Na, fcc Sr (ferromagnetic in r²SCAN, unlike the real metal; the moments lower that metal by about 8 meV per Sr atom), Mo's fitted energy and O₂'s fitted energy.", "Our list of phases has no other structure of this formula, so none was compared.", "The gap in r²SCAN+U may be too narrow, but a U on Mo or W can also open a gap in a crystal that is really a metal.", "r²SCAN+U can choose the wrong magnetic order, or give one to a crystal that really has none.", "A U can give moments to a compound with one d electron that really has none, as it does the metal SrVO₃, and VO₂, whose ions really pair.", "With a U, an order of the d orbitals can distort a crystal far more than it really does."], "caution": "Some of these results are doubtful; see the notes after them.", "structure": {"cell": {"a": 9.606, "b": 9.769, "c": 6.718, "beta": 91.95}, "sites": [["Na", "4e", 0, 0.7431, 0.25], ["Sr", "4e", 0, 0.3963, 0.25], ["Sr", "8f", 0.1743, 0.0706, 0.3949], ["Mo", "4c", 0.25, 0.25, 0], ["O", "8f", 0.0709, 0.1491, 0.0522], ["O", "8f", 0.1403, 0.4204, 0.9243], ["O", "8f", 0.2405, 0.1894, 0.727]], "relaxed_in": "r²SCAN+U (U = 2.7 eV on Mo)", "before_relaxation": {"source": "a guess, made by putting other elements into another crystal's structure, and relaxing or resizing it with learned potentials", "space_group": "R-3c", "cell": {"a": 9.675, "c": 11.523}, "sites": [["Na", "6a", 0, 0, 0.25], ["Sr", "18e", 0.3559, 0, 0.25], ["Mo", "6b", 0, 0, 0], ["O", "36f", 0.0215, 0.1761, 0.4008]]}}, "values": {"formation_energy_eV_per_atom": -2.713, "energy_above_hull_meV_per_atom": 0, "band_gap_eV": 1.14, "gap_is_direct": false, "least_direct_gap_eV": 1.18, "density_g_per_cm3": 5.04, "volume_Å3_per_atom": 14.32, "magnetic_order": "ferromagnetic", "kind_of_order_is_decided_in_this_method": true, "net_moment_μB_per_formula_unit": 1.0, "dimensions_of_bonding": 3, "is_polar": false, "nearest_neighbours_Å": {"Mo–O": 1.93, "Na–O": 2.37, "Sr–O": 2.51}, "neighbours": {"Na": "6 O (4 at 2.37 and 2 at 2.41 Å) [distorted NaO₆ trigonal prism]", "Sr1 and Sr2": "8 O at 2.51 to 2.86 Å", "Mo": "6 O (2 at 1.93, 2 at 2.02 and 2 at 2.03 Å) [MoO₆ octahedron]", "O1, O2 and O3": "1 Mo at 1.93 to 2.03 Å, 1 Na at 2.37 to 2.41 Å and 4 Sr at 2.51 to 2.86 Å"}, "shortest_distances_of_other_pairs_Å": {"Na–Mo": 2.88, "Sr–Mo": 3.28, "Na–Sr": 3.39, "Sr–Sr": 3.63}, "lowest_mixture_of_other_formulas": [{"formula": "SrO", "space_group": "Fm-3m", "share_of_atoms": 0.288, "formation_energy_eV_per_atom": -3.05, "structure_is_from": "the Materials Project"}, {"formula": "Sr4Mo3O10", "space_group": "Pbca", "share_of_atoms": 0.258, "formation_energy_eV_per_atom": -2.695, "structure_is_by_analogy": true}, {"formula": "Na4MoO5", "space_group": "P-1", "share_of_atoms": 0.227, "formation_energy_eV_per_atom": -2.021}, {"formula": "Sr3MoO6", "space_group": "P1", "share_of_atoms": 0.227, "formation_energy_eV_per_atom": -2.848, "structure_is_by_analogy": true}], "energy_above_that_mixture_meV_per_atom": -34}, "notes_on_the_results": {"notes": ["The crystal's relaxation began in space group R-3c with 22 atoms in the primitive cell, and didn't keep that symmetry.", "Through its 6 O, Na shares faces with 2 Mo, edges with 9 Sr, and corners with 6 Sr. Through its 8 O, each Sr shares faces with 4 Sr and 2 Mo, edges with 3 Na and 4 Sr, and corners with 2 Na, 4 Sr and 2 Mo. Through its 6 O, Mo shares faces with 2 Na and 6 Sr, and corners with 6 Sr.", "Occupations of the d shells' natural orbitals, out of 1 for each spin, with U = 2.7 eV on Mo: Mo, majority 0.97, 0.41, 0.38, 0.35 × 2 and minority 0.38 × 2, 0.30 × 2, 0.24.", "The electrons with a U may settle in several states, and this is the lowest that a search found in this cell. The orbitals with a U have less symmetry than the starting structure, and the atoms were free to follow.", "The band gap is indirect, from a point near k = (0, 0.46, 0) to the zone-boundary point k = (0, 1, 0). Both edges of the gap belong to the majority spin. The least direct gap within one spin lies at a point near k = (0, 0.5, 0). Here k is in the reciprocal axes of the conventional cell."]}, "run_times": {"relaxation_and_ground_state": ["The learned potential PET-MAD, first guess at the structure, which DFT may not use (22 atoms): 14 s on 4 vCPUs (AMD EPYC).", "r²SCAN+U single point (22 atoms, 32 k-points, spin-polarised): 59 s on 4 vCPUs (Intel Xeon).", "r²SCAN+U search for the lowest filling of the orbitals, 3 runs (22 atoms, spin-polarised, light settings): from 36 s (12 k-points) to 37 min (3×3×3 k-mesh) on 4 vCPUs (Intel Xeon), summing to 44 min.", "r²SCAN+U search for the lowest filling of the orbitals (22 atoms, 12 k-points, spin-polarised, light settings): 13 s on 16 vCPUs (Intel Xeon).", "r²SCAN+U single point, 13 runs (22 atoms): from 17 s (24 k-points, light settings) to 78 s (32 k-points, spin-polarised) on 4 vCPUs (Intel Xeon), summing to 9.2 min.", "r²SCAN+U single point, 9 runs (spin-polarised): from 9 s (44 atoms, 12 k-points, light settings) to 59 s (44 atoms, 64 k-points) on 16 vCPUs, summing to 2.7 min.", "r²SCAN+U relaxation, 5 runs (spin-polarised): from 24 s (22 atoms, 54 k-points, 6 steps) to 1.7 min (22 atoms, 54 k-points, 11 steps) on 16 vCPUs, summing to 5.0 min.", "r²SCAN+U relaxation, 5 runs (spin-polarised, 2 steps): from 8 s (22 atoms, 32 k-points) to 25 s (22 atoms, 128 k-points) on 16 vCPUs (Intel Xeon), summing to 87 s.", "r²SCAN+U single point, 6 runs (spin-polarised): from 6 s (22 atoms, 16 k-points, light settings) to 46 s (44 atoms, 64 k-points) on 16 vCPUs (Intel Xeon), summing to 1.9 min.", "r²SCAN+U single point with band energies, 3 runs (22 atoms, 128 k-points, spin-polarised): from 55 s (bands at 23 k-points) to 3.6 min (bands at 29 k-points) on 16 vCPUs (Intel Xeon), summing to 5.6 min.", "Together these used 8.1 vCPU-hours."]}}